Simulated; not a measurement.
{"formula": "PrCdTl", "space_group": "P6_3/mmc", "property": "orbital make-up of the electronic states", "method": {"name": "r²SCAN, with Löwdin's projections of the states", "program": "our DFT code", "known_error": "In our tests on 61 crystals, our DFT code and VASP agreed within 0.05 eV on a centre and 1 point on a share nine times in ten, but another choice of orbitals often changes a share by 10 to 60% of itself, and typically moves a centre by 0.1 eV, or by 0.3 for an early metal's d and 0.7 for a metal's p."}, "notes": ["Our DFT code projects the states on free atoms' orbitals, made orthogonal by Löwdin's method, and our own script averages over energy, so counts and shares are approximate.", "A shell's centre is the mean energy of the middle 80% of its filled states, over all its element's atoms, and its marks are the means around their 10% and 90% points. Its count includes its share of the bonds, so a formally empty shell has one too.", "In our tests against measurement (in arXiv:1505.05245 and arXiv:2007.11150), r²SCAN put the d states of Zn and Cd 1.6 to 3.2 eV too high.", "Energies are from the Fermi level, and states are counted down to −17 eV. A shell may have gaps between its marks, so its centre is a mean and needn't be a level. Weight in a distant band can pull a mark far out, and the centre too.", "Densities of states are of both spins, and are converged to about 5%, except beside narrow peaks and in dips. Those at the Fermi level are averaged over about 0.1 eV, so beside a steep edge they take in its tail.", "The rest of the states lies in shells that aren't named, such as most elements' outer s, or in no orbital, as between the atoms. Most metals' empty p shells aren't projected on, so their neighbours' counts and shares take in part of that weight.", "The d shell of Pr is wide enough to take in part of the neighbours' states, so its weight in the filled states and at the Fermi level can be too high.", "These states are calculated without spin–orbit coupling, which would split Tl 6p.", "The remaining notes are on the crystal's structure and ground state.", "A real form can lie above another if it is made at high pressure or temperature. DFT can also misrank two forms, as r²SCAN puts rutile above anatase, and hcp Co above bcc.", "Pr is calculated as trivalent, with its 4f electrons held in the core, so their moment and levels are left out. Its PAW file is pslibrary's, regenerated with an added f projector that was set by agreement with VASP.", "The ground state's values with spin–orbit coupling are our DFT code's without it, plus the changes that VASP finds in r²SCAN, since our DFT code can't add it with our PAW files that hold 4f electrons in the core."], "caution": "The crystal's structure or ground state is in some doubt; see the notes after the results.", "structure": {"cell": {"a": 4.972, "c": 7.659}, "sites": [["Pr", "2a", 0, 0, 0], ["Cd", "2c", "1/3", "2/3", 0.25], ["Tl", "2d", "1/3", "2/3", 0.75]], "relaxed_in": "r²SCAN", "starting_structure": "a calculated one from the Materials Project"}, "values": {"filled_shells": {"Pr 5d": {"electrons_per_atom": 2.3, "centre_eV": -1.78, "lower_mark_eV": -6.3, "upper_mark_eV": -0.2}, "Cd 4d": {"electrons_per_atom": 9.9, "centre_eV": -9.17, "lower_mark_eV": -9.4, "upper_mark_eV": -9.0}, "Tl 6s": {"electrons_per_atom": 1.5, "centre_eV": -6.92, "lower_mark_eV": -9.0, "upper_mark_eV": -3.8}, "Tl 6p": {"electrons_per_atom": 2.8, "centre_eV": -1.82, "lower_mark_eV": -4.6, "upper_mark_eV": -0.4}}, "states_at_the_fermi_level_per_eV_per_atom": 0.5, "mean_states_per_eV_per_atom_in_ranges_from_the_fermi_level": {"−1.5 to 0 eV": 0.66, "−0.3 to 0 eV": 0.59, "0 to 0.3 eV": 0.48, "0 to 1.5 eV": 0.45}, "shares_at_the_fermi_level_percent": {"Pr 5d": 62, "Tl 6p": 29, "Cd 4d": 1, "Tl 6s": 1, "the rest": 8}, "states_at_the_fermi_level_per_eV_per_atom_of_its_element": {"Pr 5d": 0.92, "Cd 4d": 0.016, "Tl 6s": 0.011, "Tl 6p": 0.43}}, "ground_state": {"method": "r²SCAN", "program": "our DFT code", "energy_above_hull_meV_per_atom": 53, "magnetic_order_without_4f_moments": "ferromagnetic", "kind_of_order_is_decided_in_this_method": false}, "notes_on_the_results": {"notes": ["Within 1.5 eV of the Fermi level the density of states, per eV and atom and averaged over about 0.1 eV, is highest (0.75) at −0.35 eV. It stays above half of that from −1.88 to +0.83 eV, which reaches beyond those 1.5 eV. Within 1.5 eV of the Fermi level it is lowest (0.35) at +1.00 eV.", "The remaining notes are on the crystal's structure and ground state.", "The crystal lies 53 meV per atom above another structure of this formula, one from OQMD in space group P6_3mc.", "DFT often gives a metal weak moments, outside its 4f shells, that the real one lacks, so this one's may not be real."]}, "run_times": {"this_property": ["Our DFT code, r²SCAN single point with density of states, 2 runs (6 atoms, 2,025-point k-mesh for the density of states, spin-polarised): 26 s (320 k-points) and 61 s (1,183 k-points) on 16 vCPUs (AMD EPYC)."]}}